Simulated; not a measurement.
{"compound": "Hf2(C7H17N2O)2(OiPr)6", "formula": "C32H76Hf2N4O8", "g_per_mol": 1002.0, "ligands_with_charges_guessed_from_their_bond_lengths": {"C7H17N2O": "CN(C)CC([O-])CN(C)C, bound by 1 N and 1 O to 2 metal atoms in the start", "OiPr": "CC(C)[O-], bound 5 by 1 O, 1 by 1 O to 2 metal atoms in the start"}, "crystal": "This packing is hypothetical. The start is the measured structure of Zr2(C7H17N2O)2(OiPr)6 (at 203 K, Fleeting et al., 1999, doi:10.1039/a901666j; COD 7027343), with its Zr replaced by Hf. A real crystal of the compound, if there is one, may pack or join in another way, which would probably make it less volatile. Some of its sites were disordered, and only one of each was kept. As it's used here, it's in C2/c and is made of molecules, with 4 C32H76Hf2N4O8 in a primitive cell.", "method": "Plane-wave PAW DFT in VASP 6.6.1, at 520 eV, without spin–orbit coupling. rev-vdW-DF2 relaxed the crystal, with its cell and in its starting symmetry unless a mode at Γ proved clearly unstable, and the free molecule. r²SCAN-D4, r²SCAN+rVV10 and, in all but the dearest crystals, PBE0-D4 are single points on those structures. The compound is taken to stay this crystal and to evaporate whole: melting, other crystal forms, the loss of a ligand and decomposition weren't calculated, so a value doesn't show that it can be sublimed. Each molecule is in a cube that keeps it over 9 Å from its images, with a dipole correction. The crystal's k-mesh is 2×2×1 for its energies, in a primitive cell of 12.3×12.4×32.1 Å, and repeats over at least 10.5 Å for its relaxation. This crystal has no PBE0-D4, as it would probably have taken over 10 hours on the one machine of 32 CPUs that a run has. No other size of molecule was tried in the vapour. Its vibrations weren't calculated, so it has no vapour pressure, and the crystal's stability is untested.", "known_errors": ["In a check against measurements, rev-vdW-DF2 met our marks for enthalpies and temperatures, but missed our mark for changes between like compounds. They're mostly halides, carbonyls, cyclopentadienyls and β-diketonates, with no amide or alkoxide. Some vibrations, single points and gases' shapes were redone after its first scores.", "On 69 measured crystals the enthalpy's mean error was 13% in rev-vdW-DF2, 13% in r²SCAN-D4, 19% in r²SCAN+rVV10 and 11% in PBE0-D4, with biases of +8%, +3%, +17% and +3%. Part of that is the measurements', as two of one compound differ by 13% on average, in the 39 that have several. In rev-vdW-DF2 the change between 92 like pairs was off by 14 kJ/mol (81% of its mean size), with the right sign in 40 of the 53 changes of 10 kJ/mol or more.", "On 29, the kelvins at which a measured pressure is reached were off by 8%, 12%, 8% and 12%, in that order of methods, and the pressures by a mean 1.0, 1.6, 1.0 and 1.7 powers of ten. For the 16 metal-organics, hypothetical packings included, log10 of the calculated pressure over the measured one averaged +1.2, +1.9, +0.1 and +2.4, and 9 M(acac)3's entropies of sublimation were 12 to 20% too high, which r²SCAN+rVV10's high enthalpies offset.", "Hypothetical packings were off by 24% in 25 enthalpies and 15% in 6 temperatures, in rev-vdW-DF2. The worst temperature, ZrBr4's, was off by -44%.", "A second DFT program, our DFT code, repeated 44 early crystals' static energies on the same structures. It differed by a mean 1.5% in r²SCAN+rVV10, but was always lower in rev-vdW-DF2: by 4 to 7% for compounds with carbon, and by up to 18% for halides.", "In small crystals, 680 eV (six tested) or finer grids (five) moved the static energies by 0.6% at most. Another 3 Å on the least vacuum and the mesh's least repeat (eleven) moved them by up to 0.3%, or 2% in SbI3. A larger cell for the vibrations moved six crystals' entropies by up to 1.6%, and their lowest optical modes by up to 7%, but in 39 whose first cell had forces of over 0.04 eV/Å it moved the entropy by up to 6%, and in 17 of those a low mode by 10 to 58%. ", "For a random 30 early molecules of over 35 atoms, a longer search of the gas's shapes, from another seed, gained at most 0.6 kJ/mol (0.3% of the static energy). "], "spin": {"net_unpaired_electrons": "0", "about": "No other spin of the crystal's own molecule was calculated. The monomer's spin was chosen separately."}, "sublimation": [{"change": "Hf2(C7H17N2O)2(OiPr)6, crystal → Hf2(C7H17N2O)2(OiPr)6, gas", "static_energy_kJ_per_mol": {"rev-vdW-DF2": 185.1, "r²SCAN-D4": 158.8, "r²SCAN+rVV10": 195.5, "range": "36.7 kJ/mol, 20% of their mean size"}, "enthalpy_at_298_K_kJ_per_mol_guessed_as_2RT_less": {"rev-vdW-DF2": 180.1, "r²SCAN-D4": 153.9, "r²SCAN+rVV10": 190.5, "range": "36.6 kJ/mol, 21% of their mean size"}}, {"change": "1/2 Hf2(C7H17N2O)2(OiPr)6, crystal → HfC16H38N2O4 (the monomer), gas", "static_energy_kJ_per_mol": {"rev-vdW-DF2": 176.9, "r²SCAN-D4": 165.7, "r²SCAN+rVV10": 189.0, "range": "23.3 kJ/mol, 13% of their mean size"}, "enthalpy_at_298_K_kJ_per_mol_guessed_as_2RT_less": {"rev-vdW-DF2": 171.9, "r²SCAN-D4": 160.7, "r²SCAN+rVV10": 184.0, "range": "23.3 kJ/mol, 14% of their mean size"}}], "parts_of_the_first_static_energy_kJ_per_mol": {"parting_the_rigid_molecules_in_rev-vdW-DF2": 195.7, "their_relaxing_in_the_gas_in_rev-vdW-DF2": -10.6, "the_D4_term_of_r²SCAN-D4": 118.0}, "in_rev-vdW-DF2": {"mean_bonds_Å": {"relaxed_crystal": {"Hf–O": 2.091, "Hf–N": 2.5, "Hf to Hf (bridged, and perhaps no bond)": 3.257}, "gas": {"Hf–O": 2.093, "Hf–N": 2.494, "Hf to Hf (bridged, and perhaps no bond)": 3.259}}, "crystal": {"density_g_per_cm3": 1.598, "short_contacts_between_molecules_Å": {"N···H": 2.46, "C···H": 2.7, "H···H": 2.21}, "space_group": "C2/c", "hall_symbol": "-C 2yc", "cell_Å_and_degrees": [21.56, 12.28, 32.082, 90.0, 101.219, 90.0], "fractional_sites": "Hf 0.6367 0.4757 0.6579; Hf 0.7643 0.4658 0.6180; O 0.6466 0.5664 0.7092; O 0.5573 0.5333 0.6257; O 0.6032 0.3399 0.6767; O 0.7619 0.4918 0.5571; O 0.8541 0.4364 0.6422; O 0.7381 0.4194 0.6771; O 0.6676 0.4001 0.6030; O 0.6960 0.5857 0.6282; N 0.5626 0.1844 0.5465; N 0.6477 0.8674 0.5946; N 0.7669 0.2705 0.5977; N 0.8108 0.6540 0.6243; C 0.5694 0.1588 0.5032; C 0.9976 0.6691 0.5518; C 0.6564 0.9325 0.6332; C 0.5938 0.9061 0.5635; C 0.5973 0.5420 0.7698; C 0.5750 0.7070 0.7220; C 0.9969 0.0705 0.5556; C 0.9453 0.9992 0.6141; C 0.5879 0.1470 0.6830; C 0.5042 0.2817 0.6934; C 0.6686 0.5579 0.5087; C 0.7758 0.5517 0.4878; C 0.9573 0.4042 0.6247; C 0.9457 0.4385 0.6997; C 0.7968 0.4851 0.7455; C 0.7366 0.3098 0.7404; C 0.5871 0.2927 0.5603; C 0.6409 0.7515 0.6030; C 0.6241 0.6223 0.7414; C 0.9985 0.0699 0.6035; C 0.5752 0.2607 0.6986; C 0.7320 0.4984 0.5139; C 0.9141 0.3900 0.6570; C 0.7744 0.3869 0.7175; C 0.6519 0.2913 0.5901; C 0.7016 0.7006 0.6279; C 0.8172 0.2484 0.5736; C 0.7763 0.1986 0.6355; C 0.8365 0.6826 0.6690; C 0.8611 0.6670 0.5994; C 0.7048 0.2476 0.5698; C 0.7577 0.7274 0.6072; H 0.6191 0.1670 0.5001; H 0.5402 0.2125 0.4791; H 0.5549 0.0739 0.4955; H 0.9945 0.6842 0.5852; H 0.9826 0.5846 0.5439; H 0.9635 0.7247 0.5314; H 0.7010 0.9111 0.6549; H 0.6171 0.9220 0.6510; H 0.6585 0.0193 0.6250; H 0.5930 0.8651 0.5328; H 0.5978 0.9946 0.5594; H 0.5479 0.8896 0.5733; H 0.6339 0.4830 0.7842; H 0.5576 0.4964 0.7507; H 0.5800 0.5850 0.7955; H 0.5959 0.7657 0.7026; H 0.5571 0.7520 0.7470; H 0.5349 0.6663 0.7012; H 0.9511 0.1015 0.5382; H 0.5349 0.6220 0.5477; H 0.5033 0.4873 0.5443; H 0.9478 0.9958 0.6486; H 0.9496 0.9154 0.6026; H 0.8985 0.0314 0.5989; H 0.6390 0.1329 0.6863; H 0.5658 0.1379 0.6491; H 0.5687 0.0834 0.7012; H 0.9952 0.8638 0.7046; H 0.9820 0.7219 0.7116; H 0.9815 0.7754 0.6596; H 0.6396 0.5232 0.5301; H 0.6765 0.6450 0.5165; H 0.6424 0.5523 0.4756; H 0.7557 0.5495 0.4535; H 0.8220 0.5102 0.4932; H 0.7840 0.6380 0.4970; H 0.9336 0.3792 0.5926; H 0.5005 0.8549 0.6341; H 0.9719 0.4899 0.6232; H 0.9156 0.4297 0.7235; H 0.9556 0.5257 0.6961; H 0.9911 0.3975 0.7115; H 0.8277 0.5378 0.7308; H 0.8241 0.4578 0.7764; H 0.7558 0.5331 0.7507; H 0.6958 0.3527 0.7487; H 0.7669 0.2792 0.7698; H 0.7187 0.2392 0.7205; H 0.5547 0.3329 0.5782; H 0.5897 0.3464 0.5328; H 0.6292 0.7087 0.5722; H 0.6015 0.7355 0.6201; H 0.6646 0.6655 0.7615; H 0.9913 0.1550 0.6137; H 0.5968 0.2660 0.7331; H 0.7223 0.4138 0.5017; H 0.9085 0.3008 0.6619; H 0.8166 0.3428 0.7113; H 0.6473 0.2406 0.6180; H 0.7100 0.7305 0.6611; H 0.8134 0.3072 0.5474; H 0.8637 0.2571 0.5945; H 0.8130 0.1644 0.5606; H 0.7749 0.1118 0.6258; H 0.7394 0.2140 0.6540; H 0.8225 0.2161 0.6557; H 0.8762 0.6285 0.6813; H 0.8001 0.6726 0.6883; H 0.8532 0.7683 0.6715; H 0.9008 0.6137 0.6129; H 0.8777 0.7527 0.6006; H 0.8429 0.6430 0.5664; H 0.6995 0.1590 0.5634; H 0.7042 0.2904 0.5395; H 0.7444 0.7129 0.5727; H 0.7722 0.8138 0.6121"}, "gas": {"Hf2(C7H17N2O)2(OiPr)6": {"search": "The learned potential OrbMol-v2 relaxed 40 shaken starts, with any groups turned, and no other isomer tried. DFT relaxed the shape that it has in the crystal's start, and the potential's lowest. The second ended lower, by 1.4 kJ/mol. It was then relaxed again from the form that DFT gave the same ligands on another metal, which lowered it by 2.8 kJ/mol.", "ligand_atoms_at_bonding_distance": "Hf has 6 O; Hf has 2 N and 5 O", "dipole_D": 4.02, "structure_Å": "Hf -0.079 -0.552 -1.502; Hf -0.421 0.312 1.621; O -1.645 -0.176 -2.601; O 1.313 0.205 -2.640; O 0.290 -2.449 -1.867; O 0.923 1.398 2.569; O -1.790 -0.068 3.003; O -1.417 -1.042 0.279; O 1.137 -0.584 0.328; O -0.316 1.277 -0.298; N 4.365 -2.411 0.554; N 0.140 4.677 -1.728; N 0.677 -1.575 2.787; N -1.669 2.492 1.601; C 5.700 -1.966 0.180; C 4.122 -3.761 0.063; C -1.006 4.934 -2.592; C 1.336 5.302 -2.275; C -3.102 -1.084 -4.278; C -1.918 1.130 -4.603; C 2.204 0.591 -4.837; C 3.458 1.296 -2.756; C 0.908 -4.763 -2.100; C 0.836 -3.204 -4.090; C 2.841 2.435 1.523; C 2.172 2.966 3.909; C -3.628 -1.274 4.027; C -2.259 0.383 5.347; C -3.844 -1.063 0.012; C -2.470 -3.107 -0.487; C 3.356 -1.464 0.082; C 0.361 3.245 -1.520; C -2.567 0.178 -3.599; C 2.508 0.268 -3.374; C 0.221 -3.555 -2.735; C 2.217 1.902 2.813; C -2.814 0.020 3.965; C -2.592 -1.857 0.380; C 1.968 -1.675 0.698; C -0.720 2.585 -0.658; C 0.796 -1.331 4.237; C -0.086 -2.824 2.578; C -3.053 2.290 1.127; C -1.696 3.169 2.910; C 2.037 -1.710 2.214; C -0.938 3.350 0.640; H 5.892 -0.968 0.601; H 5.836 -1.909 -0.926; H 6.451 -2.664 0.581; H 4.149 -3.815 -1.051; H 3.138 -4.125 0.395; H 4.891 -4.441 0.459; H -1.926 4.521 -2.152; H -0.880 4.489 -3.607; H -1.143 6.020 -2.708; H 1.175 6.386 -2.380; H 1.612 4.895 -3.276; H 2.186 5.140 -1.594; H -3.568 -1.752 -3.538; H -2.272 -1.627 -4.759; H -3.852 -0.835 -5.045; H -2.641 1.452 -5.370; H -1.072 0.629 -5.101; H -1.530 2.022 -4.089; H 3.127 0.616 -5.438; H 1.529 -0.167 -5.263; H 1.710 1.574 -4.909; H 3.622 1.074 -1.691; H 3.028 2.307 -2.837; H 4.433 1.290 -3.270; H 0.466 -4.983 -1.115; H 1.981 -4.556 -1.962; H 0.804 -5.658 -2.734; H 0.327 -2.330 -4.524; H 0.752 -4.047 -4.795; H 1.903 -2.954 -3.965; H 2.323 3.352 1.197; H 3.906 2.679 1.672; H 2.750 1.686 0.722; H 3.188 3.306 4.168; H 1.695 2.567 4.817; H 1.596 3.843 3.569; H -2.985 -2.118 4.327; H -4.073 -1.505 3.048; H -4.441 -1.184 4.765; H -1.550 1.221 5.277; H -1.734 -0.472 5.801; H -3.078 0.671 6.027; H -4.022 -0.255 0.735; H -4.731 -1.718 0.010; H -3.725 -0.626 -0.992; H -2.439 -2.834 -1.554; H -3.337 -3.766 -0.319; H -1.551 -3.665 -0.256; H 3.255 -1.483 -1.029; H 3.683 -0.448 0.364; H 1.319 3.115 -0.991; H 0.447 2.687 -2.480; H -3.424 0.704 -3.119; H 3.002 -0.730 -3.333; H -0.850 -3.812 -2.898; H 2.858 1.070 3.182; H -3.520 0.830 3.671; H -2.680 -2.173 1.437; H 1.531 -2.615 0.305; H -1.665 2.522 -1.237; H 1.291 -0.366 4.406; H -0.206 -1.295 4.675; H 1.380 -2.139 4.720; H 0.424 -3.675 3.070; H -0.185 -3.027 1.505; H -1.089 -2.702 3.006; H -3.566 3.264 0.995; H -3.606 1.694 1.862; H -3.051 1.752 0.171; H -0.670 3.250 3.291; H -2.294 2.585 3.618; H -2.140 4.180 2.817; H 2.525 -2.634 2.581; H 2.635 -0.854 2.566; H 0.041 3.586 1.087; H -1.479 4.301 0.472"}, "HfC16H38N2O4 (the monomer)": {"search": "The learned potential OrbMol-v2 relaxed 64 shaken starts, with its groups turned and its ligands swung about the metal. DFT relaxed the shape that it has in the crystal's start, and the potential's lowest. The second ended lower, by 3.0 kJ/mol. The potential then pulled loose donor atoms onto the metal, and searched again if that helped. DFT relaxed the result, which lowered it by 2.7 kJ/mol.", "net_unpaired_electrons": 0, "ligand_atoms_at_bonding_distance": "Hf has 2 N and 4 O", "dipole_D": 2.94, "structure_Å": "Hf 0.038 -0.132 0.099; O -0.597 1.240 -1.205; O 1.117 0.962 1.278; O 1.423 -1.090 -0.861; O -0.703 -1.627 1.288; N -1.730 -1.458 -1.233; N -1.938 0.649 1.486; C -2.733 -0.643 -1.946; C -0.991 -2.244 -2.243; C 1.237 2.382 -2.302; C -1.156 3.159 -2.538; C 3.379 0.753 2.070; C 2.293 3.011 1.703; C 3.597 -1.060 -1.885; C 2.938 -2.834 -0.194; C -2.365 -2.357 -0.227; C -0.124 2.510 -1.617; C 2.080 1.555 2.113; C 2.464 -1.915 -1.319; C -2.082 -1.836 1.190; C -1.408 0.869 2.850; C -2.616 1.875 1.033; C -2.859 -0.514 1.509; H -3.327 -0.054 -1.238; H -3.416 -1.290 -2.533; H -2.214 0.059 -2.609; H -0.472 -1.557 -2.927; H -1.681 -2.887 -2.826; H -0.241 -2.871 -1.745; H 1.621 3.367 -2.614; H 1.969 1.919 -1.623; H 1.145 1.741 -3.195; H -0.839 4.170 -2.842; H -2.131 3.238 -2.033; H -1.286 2.548 -3.447; H 3.193 -0.293 2.357; H 4.128 1.178 2.758; H 3.793 0.764 1.049; H 1.340 3.562 1.731; H 2.687 3.058 0.674; H 3.007 3.512 2.376; H 3.220 -0.404 -2.683; H 4.399 -1.693 -2.298; H 4.025 -0.428 -1.090; H 3.370 -2.234 0.623; H 3.703 -3.540 -0.554; H 2.091 -3.406 0.213; H -1.900 -3.351 -0.305; H -3.448 -2.474 -0.429; H 0.002 3.159 -0.720; H 1.694 1.537 3.156; H 2.067 -2.549 -2.145; H -2.415 -2.617 1.906; H -0.712 1.716 2.839; H -0.873 -0.030 3.179; H -2.240 1.084 3.551; H -1.894 2.704 1.041; H -3.467 2.135 1.692; H -2.968 1.747 0.002; H -3.660 -0.345 0.774; H -3.349 -0.580 2.499"}}}, "run_times": ["r²SCAN single point on a molecule, to choose its spin, in VASP (122 atoms): 138 s on 32 vCPUs (AMD EPYC).", "rev-vdW-DF2 relaxation of a crystal and its cell in VASP (488 atoms): 6,769 s on 32 vCPUs (Intel Xeon).", "single points on a crystal, up to r²SCAN+rVV10, in VASP (488 atoms): 9,777 s on 32 vCPUs (AMD EPYC).", "rev-vdW-DF2 single point on a molecule in its crystal's shape, in VASP (122 atoms): 314 s on 32 vCPUs (AMD EPYC).", "a search of a molecule's shapes, with the learned potential OrbMol-v2, 4 runs (61 to 122 atoms): 344 to 1,094 s each on 8 vCPUs (AMD EPYC, Intel Xeon).", "rev-vdW-DF2 relaxation of a molecule in VASP, 3 runs (122 atoms): 1,808 to 11,441 s each on 32 vCPUs (AMD EPYC).", "single points on a molecule, up to r²SCAN+rVV10, in VASP (122 atoms): 687 s on 32 vCPUs (AMD EPYC).", "single points on a molecule, up to PBE0, in VASP (122 atoms): 2,088 s on 32 vCPUs (Intel Xeon).", "r²SCAN single point on a molecule, to choose its spin, in VASP (61 atoms): 82 s on 16 vCPUs (AMD EPYC).", "rev-vdW-DF2 relaxation of a molecule in VASP, 3 runs (61 atoms): 957 to 2,998 s each on 16 vCPUs (AMD EPYC, Intel Xeon).", "single points on a molecule, up to r²SCAN+rVV10, in VASP (61 atoms): 620 s on 16 vCPUs (AMD EPYC).", "single points on a molecule, up to PBE0, in VASP (61 atoms): 1,210 s on 16 vCPUs (AMD EPYC)."]}